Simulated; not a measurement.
{"formula": "La2GaSn8", "space_group": "P4/mmm", "property": "Mössbauer parameters", "of": {"nucleus": "119Sn"}, "method": {"name": "r²SCAN", "program": "dft", "known_error": "In our tests its isomer shifts missed 27 measured ones by 0.12 mm/s on average, and its splittings were typically a quarter off, and too large for tin(II)."}, "notes": ["The parameters are for atoms at rest. Velocities are for the γ ray of 23.87 keV. The splitting has the sign of eQVzz, for the excited level's tabulated quadrupole moment Q of −132 mb (Stone, IAEA, INDC(NDS)-0833, 2021). A site's number counts its element's sites in the structure's order.", "The isomer shift is against CaSnO₃ or SnO₂, from the density at the nucleus by a straight line that is fitted to the measured shifts of 27 sites. How well it ranks similar crystals hasn't been tested.", "Spin–orbit coupling is left out, which can move the gradients at and beside Sn. In our tests it moved some heavy elements' by next to nothing, and Bi's in Bi₂Se₃ by over half.", "The remaining notes are on the crystal's structure and ground state.", "r²SCAN puts grey tin, the reference for Sn, about 0.1 eV per atom too far below white tin, the metal (against the real difference in Mehl et al., arXiv:2010.07168). So a metal's formation energy can be about 0.1 eV too high for each Sn atom, as our fit to measured intermetallics also finds, with a wide scatter. That changes its energy above the hull only where elemental Sn is a competing phase."], "values": {"sites": {"Sn1": {"isomer_shift_mm_per_s": 2.34, "quadrupole_splitting_mm_per_s": -1.61, "Vzz_1e21_V_per_m2": 19.0, "asymmetry": 0.38, "Vzz_axis": "at right angles to c"}, "Sn2": {"isomer_shift_mm_per_s": 2.52, "quadrupole_splitting_mm_per_s": -1.89, "Vzz_1e21_V_per_m2": 22.8, "asymmetry": 0, "Vzz_axis": "along c"}, "Sn3": {"isomer_shift_mm_per_s": 2.68, "quadrupole_splitting_mm_per_s": -0.65, "Vzz_1e21_V_per_m2": 7.78, "asymmetry": 0.1, "Vzz_axis": "at right angles to c"}}, "mean_isomer_shift_mm_per_s": 2.56}, "structure": {"cell": {"a": 4.632, "c": 14.344}, "sites": [["La", "2g", 0, 0, 0.3338], ["Ga", "1a", 0, 0, 0], ["Sn", "2e", 0, 0.5, 0.5], ["Sn", "2h", 0.5, 0.5, 0.3085], ["Sn", "4i", 0, 0.5, 0.1418]], "relaxed_in": "r²SCAN", "starting_structure": "a calculated one from the Alexandria database"}, "ground_state": {"method": "r²SCAN", "program": "dft", "energy_above_hull_meV_per_atom": 115, "magnetic_order": "none"}, "notes_on_the_results": {"notes": ["By Löwdin's projections, Sn1's valence shell holds 1.47 s and 2.53 p electrons, of which the p orbital along the axis of Vzz holds 0.72 electrons, and the two across it 0.90 each on average; Sn2's valence shell holds 1.51 s and 2.48 p electrons, of which the p orbital along the axis of Vzz holds 0.67 electrons, and the two across it 0.90 each on average; Sn3's valence shell holds 1.57 s and 2.36 p electrons, of which the p orbital along the axis of Vzz holds 0.73 electrons, and the two across it 0.81 each on average. These counts move charge from anions to cations, so they compare only between sites with like neighbours, and to about 0.03 electron. In our tests such counts followed large changes of a gradient, but not always those of about 10%. In a few test crystals an s electron was worth about +3.6 mm/s of shift, and a p electron −0.4."]}, "run_times": {"this_property": ["r²SCAN single point with electric field gradients (11 atoms, 588 k-points): 12 s on 16 vCPUs (AMD EPYC).", "r²SCAN single point with electric field gradients (11 atoms, 288 k-points): 37 s on 4 vCPUs (Intel Xeon).", "r²SCAN single point (11 atoms, 288 k-points): 53 s on 4 vCPUs (Intel Xeon).", "Together these used 9.2 vCPU-minutes."]}}